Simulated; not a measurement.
{"formula": "BiZrCl2", "space_group": "P-1", "property": "effective masses", "method": {"name": "r²SCAN+rVV10 without spin–orbit coupling or phonons, as the bare bands' conductivity masses, averaged over each edge's carriers at 300 K", "program": "The DFT code and BoltzTraP2 26.3.1"}, "notes": ["A carrier's mass is the harmonic mean over directions.", "The distance to the next band is the least at one k-point, among the states within 0.1 eV of the edge.", "Spin–orbit coupling on its heavy atoms can change the masses markedly.", "Coordinates of k are in the reciprocal axes of the conventional cell.", "The remaining notes are on the crystal's structure and ground state.", "Without spin–orbit coupling, the gap in r²SCAN+rVV10 of a compound of Pb, Bi or Po can be far wider than the real one, as it is in PbTe and Bi₂Te₃."], "caution": "Some of these results are doubtful; see the notes after them.", "values": {"electron_mass_mₑ": 0.72, "electron_masses_by_direction_mₑ": {"at 7° from a": 0.27, "at 17° from [1−10]": 2.7, "at 15° from the normal to the ab plane": 5.7}, "electron_density_of_states_mass_mₑ": 1.6, "effective_density_of_conduction_states_at_300_K_per_cm3": 5.1e+19, "conduction_bottom_at": "zone-boundary point k = (0.5, 0, 0)", "distance_to_the_next_conduction_band_eV": 0.27, "hole_mass_mₑ": 0.93, "hole_masses_by_direction_mₑ": {"at 2° from a": 0.38, "at 3° from the normal to the ac plane": 2.2, "at 11° from c": 7.2}, "hole_density_of_states_mass_mₑ": 3.5, "effective_density_of_valence_states_at_300_K_per_cm3": 1.6e+20, "valence_top_at": "near k = (0.15, 0.51, −0.03)", "distance_to_the_next_valence_band_eV": 0.64}, "structure": {"cell": {"a": 3.309, "b": 7.742, "c": 8.814, "alpha": 76.7, "beta": 80.26, "gamma": 79.24}, "sites": [["Bi", "2i", 0.0859, 0.1011, 0.121], ["Zr", "2i", 0.259, 0.2388, 0.743], ["Cl", "2i", 0.1392, 0.7574, 0.4842], ["Cl", "2i", 0.3673, 0.5332, 0.1921]], "relaxed_in": "r²SCAN+rVV10", "starting_structure": "a calculated one from the Alexandria database"}, "ground_state": {"method": "r²SCAN+rVV10", "program": "dft", "energy_above_hull_meV_per_atom": 56, "magnetic_order": "none"}, "notes_on_the_results": {"notes": ["The gap of these bands, 0.45 eV, is well under HSE06's with spin–orbit coupling, 0.83, so a light band's mass is probably too light.", "The remaining notes are on the crystal's structure and ground state.", "Started from a learned potential's guess instead, DFT relaxes the crystal into another form, with space group P-1 and 25.81 Å³ per atom, which is 13 meV per atom lower, and which the energy above the hull doesn't count."], "on_the_method": {"known_error": "These bands' gap is far from HSE06's, which our tests don't cover, and a light band's mass can then be off by a factor of two or more."}}, "run_times": {"this_property": ["r²SCAN+rVV10 single point with band energies, 5 runs (8 atoms, 112 k-points): from 10 s (bands at 320 k-points) to 20 s (bands at 300 k-points) on 16 vCPUs (Intel Xeon), summing to 84 s.", "r²SCAN+rVV10 single point with band energies (8 atoms, 112 k-points, bands at 1 k-point): 25 s on 4 vCPUs (Intel Xeon).", "BoltzTraP2, band interpolation and Boltzmann transport (8 atoms, 4 bands, 672 irreducible k-points): 14 s on 4 vCPUs (AMD EPYC).", "Together these used 25 vCPU-minutes."]}}